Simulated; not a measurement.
{"film": "amorphous In–Ga oxide (In:Ga = 2:1)", "defect": "one H in an oxygen vacancy", "method": "Plane-wave PAW DFT in VASP 6.6.1, with the potentials In_d, Ga_d_GW, Zn, O and H, at 450 eV, in a periodic amorphous cell of about 72 metal atoms, made self-consistent at the one k-point (¼, ¼, ¼). Each run begins with a rough one in PBEsol, which in a charged cell gives a BRMIX warning, as it starts from neutral atoms. Every run is a single point at a structure that r²SCAN relaxed in our DFT code, in a cell that a learned potential had quenched. A defect's structure is a minimum from a search about one site. It needn't be the lowest there, nor its charge the stable one. The cell has one defect for about 100 O, and a uniform background cancels any charge. Its O are matched to the perfect film's by the least movement, which also names any vacant site, and a distance from the defect is from the nearest of that site and its H. r²SCAN and LAK are meta-GGAs, and HSE06 is a screened hybrid. A quadrupole coupling, as NMR sees it, is C_Q = eQV_zz/h, where V_zz is the largest principal value in size of the electric field gradient at the nucleus, with the atoms at rest and no spin. η is that tensor's asymmetry, from 0 to 1, and near 1 the sign of C_Q means little. Q is 2.85783 for ²H, −25.58 for ¹⁷O, 772 for ¹¹⁵In, 107 for ⁷¹Ga and 122 for ⁶⁷Zn, in mb (Pyykkö, Mol. Phys. 116, 1328, 2018), the last good to 8%. The cores are frozen, so their polarisation is left out. The atoms described are any H, any hydroxyl's O, the nearest metal to any H on metal and, where electrons are trapped, the nearby metal or pair of metals whose spheres gain most s electrons in r²SCAN. Beside an H, those must also match the metals that hold the electrons in our DFT code. If that leaves no O or no metal, the most changed one is added, which is that within 4 Å whose 1s level the defect moves most, up or down. In, Ga and Zn count as bonded to O within 2.65, 2.35 and 2.5 Å, and to H within 2.45, 2.2 and 2.25, and H to O within 1.3.", "film's_making": "The film is modelled by 8 cubic, periodic and stoichiometric cells of 180 atoms, with no surface and no hydrogen of their own. A learned potential cooled each from a melt, at 10 K/ps from 1,900 to 700 K, at no pressure. r²SCAN relaxed the cells to zero pressure, though a cube keeps a shear stress of about 1 GPa, and aged them: it put a vacancy (neutral, and +2) or a proton at each O, or a hydride beside each metal atom, relaxed, undid that and relaxed again, and kept any form that was over 0.04 eV lower with no O–O or metal–metal bond. A wider search can still find lower ones. A sputtered or ALD film isn't made so, and its structure may differ.", "known_errors": "Against PySCF's r²SCAN with all electrons in 11 small molecules, the gradients at In, Ga and Zn were on average 10 to 12% too small with the usual potentials, and 2 to 4% with semicore ones, which free the next s and p shells. With either they were about 4% too small at O, and 3% too large at H. In four cells of amorphous InGaZnO₄, semicore potentials raised In's by 10%, Ga's by 9% and Zn's by 4%. No value here is corrected for that. In five defects' cells with the usual potentials, a cutoff of 600 eV or four k-points moved an element's in r²SCAN by under 1% on average. No larger cell was tried, and no second code has repeated a film.", "lab_check": "Against seven measured couplings of Zn, Ga and O in crystalline oxides and hydroxides, r²SCAN's median miss was 20%, which misses our bar of 15%, LAK's 20% and HSE06's 18%. r²SCAN's were 20 to 26% too small at three Ga, 43% at the one Zn, and up to 17% too large at three O. With semicore potentials, which we tried afterwards, its median miss was 18%. We found none at In or H, or in a film.", "series": "Quadrupole couplings: single H atoms in oxygen vacancies in amorphous In–Ga oxide (In:Ga = 2:1)", "cell": {"name": "cell 2, site 101", "atoms_with_no_defect": "In48 Ga24 O108", "side_Å": 13.15, "film's_density_g/cm³": 6.44}, "charge": "+1", "hydrogen_is": "H on metal", "metals_about_the_vacant_site_in_the_perfect_film": "In2Ga", "atoms_within_4_Å_of_the_defect_or_described_below,_by_their_numbers_in_this_cell,_xyz_in_Å": "the vacant site: -0.22 0.12 -0.52; H 179: 0.00 0.00 0.00; In 6: 1.03 -1.39 -0.61; Ga 69: -1.57 0.09 -1.88; In 35: -1.23 1.16 1.03; O 162: -0.30 -1.27 -2.29; O 111: -1.95 1.60 -0.88; O 178: 2.54 -0.84 0.72; O 145: -2.69 -0.34 0.78; O 77: -0.37 0.91 2.87; O 120: 0.05 2.97 0.96; O 151: -1.12 1.12 -3.34; O 173: 2.45 1.94 -0.25; O 91: 2.04 0.32 -2.73; O 155: 0.25 -3.25 0.06; O 108: -2.90 -1.10 -2.23; Ga 64: 2.15 2.06 -2.07; In 40: -1.30 3.16 -2.05; O 174: 0.78 3.12 -2.58; Ga 62: -2.72 -1.75 2.01; O 80: -1.17 -2.09 3.01; O 88: -2.45 -3.01 0.55; O 87: 2.42 -2.54 -1.77; In 44: 0.72 0.17 -4.37", "nuclei": [{"nucleus": "²H of atom 179", "is": "an H on metal", "neighbours_(and_how_many_O_each_metal_has)": "In at 1.83 Å (4 O), In at 1.98 Å (5 O); nearest O at 2.64 and 2.66 Å", "C_Q_MHz": {"r²SCAN": 0.072, "LAK": 0.075, "HSE06": 0.074}, "η": {"r²SCAN": 0.12, "LAK": 0.12, "HSE06": 0.11}}, {"nucleus": "¹⁷O of atom 162", "is": "the most changed O within 4 Å", "neighbours_(and_how_many_O_each_metal_has)": "Ga at 1.91 Å (4 O), Ga at 1.95 Å (6 O), In at 2.15 Å (4 O)", "from_the_defect_Å": 2.25, "in_the_perfect_film": "Ga at 1.91 Å (6 O), Ga at 1.93 Å (5 O), In at 2.16 Å (5 O)", "moved_from_there_Å": 0.83, "in_the_perfect_film_in_r²SCAN": {"C_Q_MHz": 3.92, "η": 0.58}, "C_Q_MHz": {"r²SCAN": 4.59, "LAK": 4.34, "HSE06": 4.76}, "η": {"r²SCAN": 0.27, "LAK": 0.28, "HSE06": 0.28}}, {"nucleus": "¹¹⁵In of atom 6", "is": "the nearest metal to an H on metal", "neighbours": "O at 2.09, 2.13, 2.15 and 2.15 Å; H at 1.83 Å; nearest metal Ga at 3.25 Å", "from_the_defect_Å": 1.83, "in_the_perfect_film": "O at 2.03, 2.10, 2.14, 2.16 and 2.16 Å; nearest metal Ga at 3.11 Å", "moved_from_there_Å": 0.09, "in_the_perfect_film_in_r²SCAN": {"C_Q_MHz": 287, "η": 0.32}, "C_Q_MHz": {"r²SCAN": 291, "LAK": 287, "HSE06": 302}, "η": {"r²SCAN": 0.12, "LAK": 0.12, "HSE06": 0.09}}], "other_atoms_within_4_Å": {"columns": "the atom (and its neighbours), its distance from the defect in Å, C_Q in MHz in the perfect film in r²SCAN, the same here in r²SCAN, LAK and HSE06, and η here in r²SCAN", "rows": ["Ga 69 (4 O) 1.91 16.6 23.5 23.8 24.2 0.82", "In 35 (5 O and 1 H, was 6 O) 1.98 -157 -270 -268 -284 0.95", "O 111 (In2Ga) 2.30 2.22 3.63 3.29 3.84 0.68", "O 178 (In2Ga) 2.77 5.27 5.45 5.02 5.73 0.50", "O 145 (In2Ga) 2.82 3.03 3.14 2.95 3.26 0.18", "O 77 (In4) 3.03 -2.12 2.30 2.02 2.48 0.84", "O 120 (In3Ga) 3.12 1.37 -1.19 -1.09 -1.25 0.47", "O 151 (In2Ga2) 3.12 4.00 3.05 2.91 3.15 0.89", "O 173 (InGa2) 3.14 6.03 5.67 5.40 5.81 0.16", "O 91 (In2Ga) 3.17 4.37 4.02 3.77 4.20 0.26", "O 155 (In2Ga) 3.26 5.76 6.01 5.57 6.26 0.32", "O 108 (In2Ga2) 3.40 -2.54 -2.76 -2.61 -2.85 0.82", "Ga 64 (4 O) 3.43 13.9 -11.4 -11.5 -11.9 0.83", "In 40 (6 O) 3.57 -193 -161 -161 -169 0.90", "O 174 (In2Ga) 3.77 5.84 5.67 5.34 5.92 0.71", "Ga 62 (5 O) 3.81 19.2 18.4 18.5 19.0 0.35", "O 80 (In3Ga) 3.85 -1.94 -1.67 -1.60 -1.72 0.38", "O 88 (InGa3) 3.92 -2.47 2.51 2.37 2.57 0.82", "O 87 (In3Ga) 3.93 -1.92 3.02 2.91 3.10 0.63", "In 44 (6 O) 3.96 -234 -237 -236 -249 0.69"]}, "run_times": ["r²SCAN ground state, with core levels and field gradients, in VASP, 2 runs (180 atoms): 872 to 943 s each on 16 vCPUs (AMD EPYC).", "LAK ground state, with core levels and field gradients, in VASP (180 atoms): 670 s on 16 vCPUs (AMD EPYC).", "HSE06 ground state, with core levels and field gradients, in VASP (180 atoms): 3,450 s on 16 vCPUs (Intel Xeon)."]}